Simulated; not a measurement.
{"material": "amorphous In₅₁Sn₄₉ oxide", "nominal_atomic_percent": {"In": 18.58, "O": 63.57, "Sn": 17.85}, "how_its_cells_were_made": "The learned potential PET-MAD-S 1.6 cooled 6 melts of about 97 atoms (starting temperature 3300 to 4000 K) at 74 to 87 K/ps, with its pressure corrected to DFT's, to 45% of their starting temperature, and then to 300 K in a few ps. VASP, in r²SCAN+rVV10 without spin, then relaxed each glass's atoms and volume at 0 K. Springs kept the hot anions from pairing. So fast a quench leaves more disorder than a real glass has, and the composition may really crystallise or unmix.", "cells": 6, "density": {"method": "The volume that VASP's r²SCAN+rVV10 gave after the learned potential's quench.", "known_error": "It was 4% from the measured density (root mean square) in 45 oxide glasses and dense films.", "g_per_cm3": 6.81}, "thermal_conductivity": {"method": "Calculated by the harmonic theory of Allen and Feldman, in r²SCAN+rVV10 without spin, by our plane-wave PAW DFT code. That relaxed each cell's atoms again at its volume, to 0.003 eV/Å, and found its force constants by perturbation theory, at 500 eV and Γ. They were interpolated to 4×4×4 wavevectors, with the long-ranged forces of the Born charges. A mode's diffusivity sums its couplings to the others by the heat flux, and we gave that sum's delta function a Gaussian's standard deviation of 1.1 meV, which is four spacings of the lower half of the modes. The modes have Bose–Einstein statistics, and the structure is frozen at every temperature. Anharmonicity, the long free paths of sound waves, any electrons' heat and a film's interfaces are left out.", "known_error": "It usually reads low, and it failed its check on films. For about 55 bulk oxide glasses at room temperature, it gave a median 0.8 of the measured value, and 0.65 to 1.1 for eight in ten. About a quarter of those were measured as diffusivities, which we multiplied by our own heat capacities. For 19 oxide and nitride films the median was 0.8 too, but that range was 0.5 to 1.6, and it predicted the changes between one laboratory's films no better than assuming none. In–Zn and In–Ga–Zn oxides read 0.45 to 0.75, and no oxide of Hf or Zr could be checked. Other temperatures are nearly unchecked, and the cold values can be much lower still, as Si₃N₄'s was at 100 K.", "numerical_tests": "In tests on three to fourteen oxide cells each, other k-points, a higher cutoff or HSE06 moved the value at 300 K by under 2%. Twice the atoms moved Al₂O₃'s by 2%, and SiO₂'s by −1 ± 8%. VASP's force constants, with our own sum, agreed within 3% in two cells.", "at_300_k_w_per_m_k": 0.805, "its_standard_error_over_the_cells": 0.01, "by_cell_at_300_k_w_per_m_k": {"1": 0.832, "2": 0.822, "3": 0.821, "4": 0.817, "5": 0.757, "6": 0.783}, "thermal_diffusivity_at_300_k_mm2_per_s": 0.323, "by_temperature_w_per_m_k": {"100 K": 0.441, "150 K": 0.585, "200 K": 0.686, "250 K": 0.756, "300 K": 0.805, "400 K": 0.865, "500 K": 0.897, "600 K": 0.917}}, "minimum_thermal_conductivity": {"method": "Cahill and Pohl's formula, for comparison, with the speeds of sound from Voigt's averages of VASP's r²SCAN+rVV10 elastic constants. For those a learned potential proposed how the ions follow a strain.", "known_error": "For about 75 oxides and nitrides, the value at 300 K was a median 1.0 times the measured one, and 0.7 to 1.6 for eight in ten. Such cells' Young's moduli average about a fifth under the measured ones, so the speeds are probably a tenth low.", "longitudinal_and_transverse_speeds_km_per_s": [5.19, 2.58], "at_300_k_w_per_m_k": 0.93, "at_high_temperature_w_per_m_k": 1.0}, "thermodynamics": {"method": "Our harmonic sums over the same r²SCAN+rVV10 modes of our DFT code, at constant volume.", "known_error": "They weren't checked against measurements. They leave out anharmonicity, expansion, the glass transition and the configurational entropy.", "heat_capacity_j_per_g_k": {"100 K": 0.159, "150 K": 0.234, "200 K": 0.292, "250 K": 0.335, "300 K": 0.366, "400 K": 0.405, "500 K": 0.427, "600 K": 0.44}, "vibrational_entropy_at_300_k_j_per_k_and_mole_of_atoms": 21.0, "zero_point_energy_mev_per_atom": 64.7}, "vibrations": {"method": "Our sums over the same harmonic r²SCAN+rVV10 modes and Allen–Feldman diffusivities of our DFT code, with the cells pooled. A participation ratio is 1 where all atoms share a mode's energy equally.", "known_error": "They weren't checked against measurements. In four cells of various glasses, VASP's wavenumbers agreed within about 5 cm⁻¹ (root mean square). So small a cell describes the lowest band poorly, and overstates a localised mode's participation ratio.", "columns": ["per cent of the modes", "their mean diffusivity in mm²/s", "per cent of the conductivity at 300 K", "their mean participation ratio at Γ", "per cent of the infrared intensity at Γ, by the Born charges of every cell"], "by_wavenumber_per_cm": {"0 to 50": [1.7, 0.877, 5.8, 0.2, 0.3], "50 to 100": [8.6, 0.478, 16.2, 0.26, 1.3], "100 to 150": [11.0, 0.434, 18.5, 0.31, 2.4], "150 to 200": [9.8, 0.393, 14.5, 0.37, 5.4], "200 to 250": [9.0, 0.3, 9.9, 0.38, 6.8], "250 to 300": [7.7, 0.22, 5.9, 0.36, 8.2], "300 to 350": [6.5, 0.217, 4.6, 0.29, 9.2], "350 to 400": [5.8, 0.214, 3.8, 0.26, 10.4], "400 to 450": [6.1, 0.246, 4.3, 0.26, 13.4], "450 to 500": [6.8, 0.274, 4.9, 0.29, 13.5], "500 to 550": [6.6, 0.276, 4.4, 0.27, 9.9], "550 to 600": [5.7, 0.251, 3.2, 0.24, 7.2], "600 to 650": [5.4, 0.209, 2.3, 0.21, 5.3], "650 to 700": [4.2, 0.145, 1.1, 0.14, 3.3], "700 to 750": [3.6, 0.082, 0.5, 0.08, 2.4], "750 to 800": [1.3, 0.039, 0.1, 0.04, 0.9], "800 to 850": [0.1, 0.002, 0.0, 0.02, 0.1], "850 to 900": [0.1, 0.007, 0.0, 0.01, 0.1]}}, "dielectric_response": {"method": "Perturbation theory in r²SCAN+rVV10 by our DFT code, on a shifted 2×2×2 mesh, with the ions' part from the harmonic modes at Γ. One soft mode can dominate that part in a cell, so these are medians over every cell.", "known_error": "These weren't themselves checked against measurements. In 356 oxide cells both constants were a median 2% above those of a method in VASP, whose static constant erred by about 25% against measured oxides. That one was 1.6 to 1.8 times too high for five of nine films with much La or Zr, and only 0.4 to 0.6 of the four highest measured constants, those of Nb₂O₅, SrTa₂O₆, LaLuO₃ and a bismuth borate.", "electronic_dielectric_constant": 4.48, "static_dielectric_constant": 16.6, "mean_born_charges_e": {"In": 3.33, "O": -2.12, "Sn": 4.1}}, "run_times": ["r²SCAN+rVV10 relaxation, perturbation theory with a field and Allen–Feldman sums in our DFT code, 6 runs (96 to 99 atoms): 531 to 630 s each on 16 vCPUs (AMD EPYC)."]}